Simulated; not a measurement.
{"formula": "Y3Al5O12", "space_group": "Ia-3d", "property": "formation and cohesive energy", "units": {"formation energy": "eV per atom", "cohesive energy": "eV per atom"}, "notes": ["The measured volume is a single paper's, mostly at room temperature, and other papers' can differ from it by 1 or 2%.", "These energies are for 0 K, without zero-point motion, and without spin–orbit coupling unless their method names it.", "The starting structure is a measured one from the Crystallography Open Database, with 80 atoms in the primitive cell.", "A method without structure_from relaxed the crystal itself. Its time sums all of its runs on this crystal, with any search of magnetic orders. A method with structure_from starts from that ground state, whose runs its time leaves out, and so does one with relaxed_again_from, which then relaxes the crystal by its own method. Runs on elements and free atoms, which many crystals share, are mostly left out too. Machines differ, so like runs' times can differ severalfold. K-points are counted before symmetry."], "calculated": {"the local density approximation": [{"method": "LDA", "program": "our DFT code", "notes": ["Its PAW files were made for PBE, and in tests two programs' LDA formation energies typically differed by 0.01 eV per atom, and by 0.02 in oxides."], "values": {"formation energy": -3.657}, "volume_above_measured_percent": -3.0, "vCPU_hours": 0.46, "longest_run": "Our DFT code, LDA relaxation (80 atoms, 3×3×3 k-mesh, 6 steps): 30 s on 16 vCPUs (Intel Xeon)"}], "GGAs": [{"method": "BLYP", "program": "our DFT code", "values": {"formation energy": -3.465}, "volume_above_measured_percent": 5.1, "vCPU_hours": 0.46, "longest_run": "Our DFT code, BLYP single point (80 atoms, 3×3×3 k-mesh, spin-polarised): 22 s on 16 vCPUs (AMD EPYC)"}, {"method": "PBE", "program": "VASP 6.6.1", "values": {"formation energy": -3.258}, "volume_above_measured_percent": 2.7}, {"method": "PBE", "program": "our DFT code", "values": {"formation energy": -3.253}, "volume_above_measured_percent": 2.8, "vCPU_hours": 0.32, "longest_run": "Our DFT code, PBE single point with band energies (80 atoms, 3×3×3 k-mesh, bands at 8 k-points): 17 s on 16 vCPUs (AMD EPYC)"}, {"method": "PBEsol", "program": "our DFT code", "values": {"formation energy": -3.347}, "volume_above_measured_percent": -0.2, "vCPU_hours": 0.4, "longest_run": "Our DFT code, PBEsol single point with band energies (80 atoms, 3×3×3 k-mesh, bands at 8 k-points): 30 s on 16 vCPUs (AMD EPYC)"}, {"method": "PBEsol", "program": "VASP 6.6.1", "values": {"formation energy": -3.357}, "volume_above_measured_percent": -0.1}, {"method": "revPBE", "program": "our DFT code", "values": {"formation energy": -3.085}, "volume_above_measured_percent": 4.7, "vCPU_hours": 0.41, "longest_run": "Our DFT code, revPBE relaxation (80 atoms, 3×3×3 k-mesh, 6 steps): 29 s on 16 vCPUs (Intel Xeon)"}, {"method": "RPBE", "program": "our DFT code", "values": {"formation energy": -3.066}, "volume_above_measured_percent": 5.3, "vCPU_hours": 0.43, "longest_run": "Our DFT code, RPBE relaxation (80 atoms, 3×3×3 k-mesh, 6 steps): 27 s on 16 vCPUs (Intel Xeon)"}], "GGAs with dispersion forces": [{"method": "BEEF-vdW", "program": "VASP 6.6.1", "values": {"formation energy": -3.313}, "volume_above_measured_percent": 3.4}, {"method": "optB86b-vdW", "program": "VASP 6.6.1", "values": {"formation energy": -3.492}, "volume_above_measured_percent": 1.1}, {"method": "PBE+D3", "program": "our DFT code", "values": {"formation energy": -3.339}, "volume_above_measured_percent": 0.7, "vCPU_hours": 0.44, "longest_run": "Our DFT code, PBE+D3 single point (80 atoms, 4×4×4 k-mesh): 34 s on 16 vCPUs (Intel Xeon)"}, {"method": "rev-vdW-DF2", "program": "VASP 6.6.1", "values": {"formation energy": -3.484}, "volume_above_measured_percent": 1.3}, {"method": "revPBE+D3", "program": "our DFT code", "values": {"formation energy": -3.255}, "volume_above_measured_percent": 0.7, "vCPU_hours": 0.41, "longest_run": "Our DFT code, revPBE+D3 single point (80 atoms, 4×4×4 k-mesh): 25 s on 16 vCPUs (Intel Xeon)"}, {"method": "rVV10", "program": "VASP 6.6.1", "values": {"formation energy": -3.49}, "volume_above_measured_percent": 3.6}, {"method": "vdW-DF-cx", "program": "VASP 6.6.1", "values": {"formation energy": -3.43}, "volume_above_measured_percent": 0.4}, {"method": "vdW-DF2", "program": "VASP 6.6.1", "values": {"formation energy": -3.664}, "volume_above_measured_percent": 6.5}, {"method": "vdW-DF3-opt2", "program": "VASP 6.6.1", "values": {"formation energy": -3.52}, "volume_above_measured_percent": 0.9}], "meta-GGAs": [{"method": "LAK", "program": "VASP 6.6.1", "values": {"formation energy": -3.556}, "volume_above_measured_percent": 2.0, "notes_on_the_results": {"notes": ["Its formation energy is from hcp Y (space group P6_3/mmc, ferromagnetic in LAK, unlike the real metal), fcc Al (space group Fm-3m) and O₂ molecules."]}}, {"method": "MS2", "program": "VASP 6.6.1", "values": {"formation energy": -3.401}, "volume_above_measured_percent": 0.0, "notes_on_the_results": {"notes": ["Its formation energy is from hcp Y (space group P6_3/mmc, ferromagnetic in MS2, unlike the real metal), fcc Al (space group Fm-3m) and O₂ molecules."]}}, {"method": "revTPSS", "program": "VASP 6.6.1", "notes": ["In our tests this functional took one or more elements, which it isn't run on, to energies that seem too low by over 0.1 eV per atom. A compound could do the same."], "values": {"formation energy": -3.336}, "volume_above_measured_percent": 1.1}, {"method": "r²SCAN", "program": "our DFT code", "values": {"formation energy": -3.577, "cohesive energy": 6.8}, "volume_above_measured_percent": 0.3, "vCPU_hours": 0.31, "longest_run": "Our DFT code, r²SCAN single point (80 atoms, 4×4×4 k-mesh): 14 s on 16 vCPUs (Intel Xeon)", "notes_on_the_results": {"notes": ["Its formation energy is from hcp Y (space group P6_3/mmc, ferromagnetic in r²SCAN, unlike the real metal; the moments lower it by about 40 meV per atom), fcc Al (space group Fm-3m) and O₂ molecules."]}}, {"method": "r²SCAN", "program": "VASP 6.6.1", "values": {"formation energy": -3.589, "cohesive energy": 6.79}, "volume_above_measured_percent": 0.2, "notes_on_the_results": {"notes": ["Its formation energy is from hcp Y (space group P6_3/mmc, ferromagnetic in r²SCAN, unlike the real metal; the moments lower it by about 40 meV per atom), fcc Al (space group Fm-3m) and O₂ molecules."]}}, {"method": "r²SCAN", "program": "ABINIT 10.8.3", "notes": ["With this program's PAW files, the formation energies of some oxides, nitrides and fluorides lay 0.04 to 0.07 eV per atom from another program's in tests."], "values": {"formation energy": -3.569}, "volume_above_measured_percent": 0.3, "notes_on_the_results": {"notes": ["Its formation energy is from hcp Y (space group P6_3/mmc, ferromagnetic in r²SCAN, unlike the real metal; the moments lower it by about 40 meV per atom), fcc Al (space group Fm-3m) and O₂ molecules."]}}, {"method": "r²SCAN+D3", "program": "our DFT code", "values": {"formation energy": -3.62}, "volume_above_measured_percent": -0.6, "vCPU_hours": 0.49, "longest_run": "Our DFT code, r²SCAN+D3 relaxation (80 atoms, 3×3×3 k-mesh, 5 steps): 27 s on 16 vCPUs (Intel Xeon)", "notes_on_the_results": {"notes": ["Its formation energy is from hcp Y (space group P6_3/mmc, ferromagnetic in r²SCAN+D3, unlike the real metal; the moments lower it by about 40 meV per atom), fcc Al (space group Fm-3m) and O₂ molecules."]}}, {"method": "r²SCAN+D4", "program": "our DFT code", "values": {"formation energy": -3.627}, "volume_above_measured_percent": -0.4, "vCPU_hours": 0.49, "longest_run": "Our DFT code, r²SCAN+D4 single point (80 atoms, 3×3×3 k-mesh, spin-polarised): 26 s on 16 vCPUs (Intel Xeon)", "notes_on_the_results": {"notes": ["Its formation energy is from hcp Y (space group P6_3/mmc, ferromagnetic in r²SCAN+D4, unlike the real metal; the moments lower it by about 40 meV per atom), fcc Al (space group Fm-3m) and O₂ molecules."]}}, {"method": "r²SCAN+rVV10", "program": "our DFT code", "values": {"formation energy": -3.635, "cohesive energy": 6.93}, "volume_above_measured_percent": -0.4, "vCPU_hours": 0.39, "longest_run": "Our DFT code, r²SCAN+rVV10 single point with band energies (80 atoms, 3×3×3 k-mesh, bands at 8 k-points): 25 s on 16 vCPUs (Intel Xeon)", "notes_on_the_results": {"notes": ["Its formation energy is from hcp Y (space group P6_3/mmc, ferromagnetic in r²SCAN+rVV10, unlike the real metal; the moments lower it by about 40 meV per atom), fcc Al (space group Fm-3m) and O₂ molecules."]}}, {"method": "SCAN", "program": "VASP 6.6.1", "values": {"formation energy": -3.624}, "volume_above_measured_percent": -0.3, "notes_on_the_results": {"notes": ["Its formation energy is from hcp Y (space group P6_3/mmc, ferromagnetic in SCAN, unlike the real metal), fcc Al (space group Fm-3m) and O₂ molecules."]}}], "hybrid functionals": [{"method": "B3LYP", "program": "our DFT code", "values": {"formation energy": -3.655}, "volume_above_measured_percent": 2.0, "vCPU_hours": 2.2, "longest_run": "Our DFT code, B3LYP relaxation (80 atoms, 2×2×2 k-mesh, 5 steps): 2.4 min on 32 vCPUs (Intel Xeon)", "notes_on_the_results": {"notes": ["Its formation energy is from hcp Y (space group P6_3/mmc, antiferromagnetic in the lowest state that our search found in B3LYP, unlike the real metal), fcc Al (space group Fm-3m) and O₂ molecules."]}}, {"method": "HSE06", "program": "our DFT code", "values": {"formation energy": -3.418}, "volume_above_measured_percent": -0.1, "vCPU_hours": 1.1, "longest_run": "Our DFT code, HSE06 relaxation (80 atoms, 2×2×2 k-mesh, 5 steps): 56 s on 32 vCPUs (Intel Xeon)", "notes_on_the_results": {"notes": ["Its formation energy is from hcp Y (space group P6_3/mmc, ferromagnetic in the lowest state that our search found in HSE06, unlike the real metal; the moments lower it by about 50 meV per atom), fcc Al (space group Fm-3m) and O₂ molecules."]}}, {"method": "HSE06", "program": "VASP 6.6.1", "values": {"formation energy": -3.42}, "volume_above_measured_percent": -0.2, "notes_on_the_results": {"notes": ["Its formation energy is from hcp Y (space group P6_3/mmc, ferromagnetic in the lowest state that our search found in HSE06, unlike the real metal; the moments lower it by about 50 meV per atom), fcc Al (space group Fm-3m) and O₂ molecules."]}}, {"method": "HSE06+D3", "program": "our DFT code", "values": {"formation energy": -3.508}, "volume_above_measured_percent": -2.4, "vCPU_hours": 0.97, "longest_run": "Our DFT code, HSE06+D3 relaxation (80 atoms, 2×2×2 k-mesh, 5 steps): 48 s on 32 vCPUs (AMD EPYC)", "notes_on_the_results": {"notes": ["Its formation energy is from hcp Y (space group P6_3/mmc, antiferromagnetic in the lowest state that our search found in HSE06+D3, unlike the real metal), fcc Al (space group Fm-3m) and O₂ molecules."]}}, {"method": "HSEsol", "program": "our DFT code", "values": {"formation energy": -3.517}, "volume_above_measured_percent": -2.1, "vCPU_hours": 3.5, "longest_run": "Our DFT code, HSEsol relaxation (80 atoms, 2×2×2 k-mesh, 5 steps): 4.3 min on 32 vCPUs (AMD EPYC)", "notes_on_the_results": {"notes": ["Its formation energy is from hcp Y (space group P6_3/mmc, ferromagnetic in the lowest state that our search found in HSEsol, unlike the real metal), fcc Al (space group Fm-3m) and O₂ molecules."]}}, {"method": "PBE0", "program": "our DFT code", "values": {"formation energy": -3.437}, "volume_above_measured_percent": -0.1, "vCPU_hours": 1.2, "longest_run": "Our DFT code, PBE0 relaxation (80 atoms, 2×2×2 k-mesh, 5 steps): 66 s on 32 vCPUs (AMD EPYC)", "notes_on_the_results": {"notes": ["Its formation energy is from hcp Y (space group P6_3/mmc, ferromagnetic in the lowest state that our search found in PBE0, unlike the real metal), fcc Al (space group Fm-3m) and O₂ molecules."]}}, {"method": "r²SCAN0", "program": "our DFT code", "values": {"formation energy": -3.649}, "volume_above_measured_percent": -1.4, "vCPU_hours": 1.2, "longest_run": "Our DFT code, r²SCAN0 relaxation (80 atoms, 2×2×2 k-mesh, 5 steps): 59 s on 32 vCPUs (AMD EPYC)", "notes_on_the_results": {"notes": ["Its formation energy is from hcp Y (space group P6_3/mmc, antiferromagnetic in the lowest state that our search found in r²SCAN0, unlike the real metal), fcc Al (space group Fm-3m) and O₂ molecules."]}}, {"method": "r²SCANh", "program": "our DFT code", "values": {"formation energy": -3.607}, "volume_above_measured_percent": -0.4, "vCPU_hours": 1.2, "longest_run": "Our DFT code, r²SCANh relaxation (80 atoms, 2×2×2 k-mesh, 5 steps): 51 s on 32 vCPUs (AMD EPYC)", "notes_on_the_results": {"notes": ["Its formation energy is from hcp Y (space group P6_3/mmc, ferromagnetic in the lowest state that our search found in r²SCANh, unlike the real metal; the moments lower it by about 75 meV per atom), fcc Al (space group Fm-3m) and O₂ molecules."]}}]}, "without_a_value": [{"methods": ["AM05 in VASP"], "why": "Our set-up doesn't run it."}, {"methods": ["optB88-vdW in VASP"], "why": "Our set-up doesn't run it."}, {"methods": ["r²SCAN-L in VASP"], "why": "Our set-up doesn't run it."}, {"methods": ["OFR2 in VASP"], "why": "Our set-up doesn't run it."}]}